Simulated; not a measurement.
{"formula": "Ga13Al3", "space_group": "P1", "property": "orbital make-up of the electronic states", "method": {"name": "r²SCAN, with Löwdin's projections of the states", "program": "our DFT code", "known_error": "In our tests on 61 crystals, our DFT code and VASP agreed within 0.05 eV on a centre and 1 point on a share nine times in ten, but another choice of orbitals often changes a share by 10 to 60% of itself, and typically moves a centre by 0.1 eV, or by 0.3 for an early metal's d and 0.7 for a metal's p."}, "notes": ["Our DFT code projects the states on free atoms' orbitals, made orthogonal by Löwdin's method, and our own script averages over energy, so counts and shares are approximate.", "A shell's centre is the mean energy of the middle 80% of its filled states, over all its element's atoms, and its marks are the means around their 10% and 90% points. Its count includes its share of the bonds, so a formally empty shell has one too.", "Energies are from the Fermi level, and states are counted down to −17 eV. A shell may have gaps between its marks, so its centre is a mean and needn't be a level. Weight in a distant band can pull a mark far out, and the centre too.", "Densities of states are of both spins, and are converged to about 5%, except beside narrow peaks and in dips. Those at the Fermi level are averaged over about 0.1 eV, so beside a steep edge they take in its tail.", "The rest of the states lies in shells that aren't named, such as most elements' outer s, or in no orbital, as between the atoms."], "caution": "The crystal's structure or ground state is in some doubt; see the notes after the results.", "structure": {"cell": {"a": 5.479, "b": 5.385, "c": 10.006, "alpha": 90.96, "beta": 96.39, "gamma": 104.16}, "sites": [["Ga", "1a", 0, 0, 0], ["Ga", "1a", 0.0001, 0.2475, 0.7541], ["Ga", "1a", 0.0619, 0.6958, 0.5116], ["Ga", "1a", 0.0654, 0.9545, 0.267], ["Ga", "1a", 0.1805, 0.2181, 0.507], ["Ga", "1a", 0.3778, 0.4755, 1.0101], ["Ga", "1a", 0.3837, 0.7487, 0.7553], ["Ga", "1a", 0.4995, 0.0017, 0.9977], ["Ga", "1a", 0.5651, 0.9421, 0.2691], ["Ga", "1a", 0.6784, 0.1904, 0.5138], ["Ga", "1a", 0.6888, 0.4695, 0.2644], ["Ga", "1a", 0.8771, 0.4717, 1.0116], ["Ga", "1a", 0.8837, 0.7238, 0.7606], ["Al", "1a", 0.1928, 0.4868, 0.2654], ["Al", "1a", 0.5034, 0.2773, 0.7564], ["Al", "1a", 0.5586, 0.6657, 0.5124]], "relaxed_in": "r²SCAN", "starting_structure": "a calculated one from the Alexandria database"}, "values": {"filled_shells": {"Ga 4s": {"electrons_per_atom": 1.2, "centre_eV": -5.72, "lower_mark_eV": -10.2, "upper_mark_eV": -1.3}, "Ga 4p": {"electrons_per_atom": 1.9, "centre_eV": -4.2, "lower_mark_eV": -9.3, "upper_mark_eV": -0.8}, "Al 3p": {"electrons_per_atom": 1.8, "centre_eV": -4.7, "lower_mark_eV": -9.7, "upper_mark_eV": -0.9}}, "states_at_the_fermi_level_per_eV_per_atom": 0.33, "mean_states_per_eV_per_atom_in_ranges_from_the_fermi_level": {"−1.5 to 0 eV": 0.35, "−0.3 to 0 eV": 0.33, "0 to 0.3 eV": 0.35, "0 to 1.5 eV": 0.37}, "shares_at_the_fermi_level_percent": {"Ga 4p": 58, "Ga 4s": 23, "Al 3p": 11, "the rest": 8}, "states_at_the_fermi_level_per_eV_per_atom_of_its_element": {"Ga 4s": 0.092, "Ga 4p": 0.23, "Al 3p": 0.19}}, "ground_state": {"method": "r²SCAN", "program": "our DFT code", "energy_above_hull_meV_per_atom": 94, "magnetic_order": "none"}, "notes_on_the_results": {"notes": ["Within 1.5 eV of the Fermi level the density of states, per eV and atom and averaged over about 0.1 eV, is highest (0.40) at the upper end of that range. Within 1.5 eV of the Fermi level it is lowest (0.33) at −0.50 eV.", "The remaining notes are on the crystal's structure and ground state.", "The crystal's relaxation moved far from the starting structure."]}, "run_times": {"this_property": ["Our DFT code, r²SCAN single point with density of states (16 atoms, 196 k-points, 1,183-point k-mesh for the density of states): 3.3 min on 16 vCPUs (AMD EPYC)."]}}